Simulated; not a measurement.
{"formula": "HgCd4Se5", "space_group": "P3m1", "property": "spin–orbit splittings at the band edges", "method": {"name": "r²SCAN with spin–orbit coupling", "program": "dft", "known_error": "In our tests on 11 semiconductors with no atom heavier than tellurium, r²SCAN's split-off energies were typically 5% under the measured ones (in Carrier and Wei, arXiv:cond-mat/0403409), while its gaps are usually too narrow, and its spin splittings have had only one test against measurement (Sakano et al., arXiv:1205.3005)."}, "notes": ["The bands, and so the gap, were made self-consistent with spin–orbit coupling, with no atom moved."], "caution": "Some of these results are doubtful; see the notes after them.", "structure": {"cell": {"a": 4.322, "c": 35.27}, "sites": [["Hg", "1a", 0, 0, 0], ["Hg", "1a", 0, 0, 0.2008], ["Cd", "1a", 0, 0, 0.4006], ["Cd", "1a", 0, 0, 0.6], ["Cd", "1a", 0, 0, 0.7995], ["Cd", "1b", "1/3", "2/3", 0.0998], ["Cd", "1b", "1/3", "2/3", 0.3008], ["Cd", "1b", "1/3", "2/3", 0.5003], ["Cd", "1b", "1/3", "2/3", 0.6997], ["Cd", "1b", "1/3", "2/3", 0.8991], ["Se", "1a", 0, 0, 0.0755], ["Se", "1a", 0, 0, 0.2763], ["Se", "1a", 0, 0, 0.4756], ["Se", "1a", 0, 0, 0.6751], ["Se", "1a", 0, 0, 0.8745], ["Se", "1b", "1/3", "2/3", 0.175], ["Se", "1b", "1/3", "2/3", 0.3759], ["Se", "1b", "1/3", "2/3", 0.5753], ["Se", "1b", "1/3", "2/3", 0.7748], ["Se", "1b", "1/3", "2/3", 0.9742]], "relaxed_in": "r²SCAN+rVV10", "starting_structure": "a calculated one from the Materials Project"}, "values": {"r²SCAN_gap_without_the_coupling_eV": 0.5, "r²SCAN_gap_with_the_coupling_eV": 0.4, "valence_top_at": "Γ", "conduction_bottom_at": "Γ", "valence_spin_splitting_meV": 0, "valence_spin_splitting_coefficient_α_eV_Å": "under 0.05", "conduction_spin_splitting_meV": 0, "conduction_spin_splitting_coefficient_α_eV_Å": 0.11}, "ground_state": {"method": "r²SCAN+rVV10", "program": "dft", "energy_above_hull_meV_per_atom": 7, "magnetic_order": "none"}, "notes_on_the_results": {"notes": ["r²SCAN's gap with the coupling, 0.40 eV, is well under HSE06's with spin–orbit coupling, 0.82, which can make the spin splittings many times too large.", "Without the coupling, neither edge is a threefold level that lies clear of the other bands, so no split-off energy is given.", "Spins at the valence edge: the band's two branches lie within 1 meV of each other. Near Γ they have no splitting that is linear in k, or one with a coefficient under 0.05 eV Å.", "Spins at the conduction edge: the band's two branches lie within 1 meV of each other. Near Γ they part by 2αk, with a linear coefficient α of 0.11 eV Å across [0 0 1] and next to nothing along it. The spins circle round the point at right angles to k, in Rashba's pattern. Their component along any one axis makes up at most 50% of their squared length, with each direction of k weighted by its splitting squared. Rashba's pattern makes up 100% of the spins' squared length, with the same weights.", "The remaining notes are on the crystal's structure and ground state.", "The ground state's band edges weren't searched for again with spin–orbit coupling, so its gap with that may be too wide.", "In r²SCAN+rVV10, a gap as narrow as this crystal's is often half the real one, or less."]}, "run_times": {"this_property": ["r²SCAN single point (20 atoms, 27 k-points): 30 s on 4 vCPUs (AMD EPYC).", "r²SCAN single point (20 atoms, 144 k-points): 47 s on 16 vCPUs (Intel Xeon).", "r²SCAN single point with band energies (20 atoms, 49 k-points, bands at 46 k-points): 37 s on 16 vCPUs (AMD EPYC).", "r²SCAN single point with band energies (20 atoms, 49 k-points, bands at 3 k-points): 42 s on 4 vCPUs (AMD EPYC).", "r²SCAN+SOC single point with band energies (20 atoms, 49 k-points, with a search for the band edges over many further k-points): 2.5 min on 16 vCPUs (AMD EPYC).", "Together these used 67 vCPU-minutes."]}}